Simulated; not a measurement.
{"material": "amorphous Al₀.₉Hf₀.₁O₁.₁₃N₀.₂₈ on Si", "family": "amorphous insulators on silicon, germanium and other cubic channels", "design": {"channel": "Si", "host": "Al", "guest": "Hf", "share": 0.1, "nitrogen": 0.2}, "what": "one periodic stack of amorphous Al₀.₉Hf₀.₁O₁.₁₃N₀.₂₈ and Si(001), with two interfaces", "formula": "Al51Hf6N19O76Si88", "method": "A stack is periodic, with two abrupt interfaces on Si(001), and has no native oxide, interlayer, hydrogen or fixed charge. The insulator has just enough extra anions to take the electrons of the faces' cut bonds. The insulator was melted and quenched between the faces by the learned potential PET-MAD, with every mass set to 25 u, under restraints that keep the channel whole, its back bonds free of anions, the anions apart and the film unpolarised. Then r²SCAN relaxed it for up to about eight steps at one k-point, with the channel's inner planes held, and lined up the two sides by the potentials at their atoms. The insulator's edges are medians over 6 cells of the glass alone, which PET-MAD quenched and r²SCAN relaxed. They are from PBE0 with 1/ε∞ of exact exchange, in one snapshot of PET-MAD's zero-point and 300 K vibrations. The channel's edges are HSE06's at r²SCAN's lattice, with the valence edge raised as spin–orbit coupling raises r²SCAN's. The code is our DFT code, but for the channel's lattice and spin–orbit shift and the glass's ε∞, which are VASP's.", "check_against_measurements": {"summary": "This method failed its check, against internal photoemission from one group on 12 channels and photoemission from seven groups on silicon. Between channels, a change in the insulator's conduction edge over the channel's valence edge was 0.68 eV off (root mean square), where 0.5 was allowed and predicting no change gives 0.70. A change of insulator was 0.69 eV off for electrons, against 0.64, and 0.87 for holes, against 0.92. Without silica, both were about twice as far off as predicting no change. Against internal photoemission, the conduction edges of insulators other than silica lay 0.5 eV too low on silicon, on average, and 0.5 eV too high on germanium. Barriers for holes were 0.7 eV too high on average, and Al₂O₃'s and HfO₂'s on silicon 0.9 to 2.3 eV too high. Nine of the alloy channels weren't compared, SiGe among them. The channel's gap, which the barrier for electrons subtracts, is unchecked, as are the density, the permittivity and the bonds.", "properties": {}}, "caveats": ["The potential feels no long-range field, and it sets where the ions near the interface end up, and so the interface's dipole. Melting eight pairs again in r²SCAN moved their mean barriers by up to 0.7 eV, and the standard errors leave that out.", "A stack has a gap if r²SCAN gives it over 0.3 eV at its one k-point. The others are averaged in, and the mean is unsound if they are the majority.", "By our own rule, a cell is partly crystallised if its cations' strongest Bragg peak is over half a perfect crystal's. Glassy ones have 0.15 to 0.4 of it, and some lie between.", "The hybrid's gaps of these glasses can miss those of real films by about 2 eV either way. Silica's is 9.9 eV against a measured 8.9 (Afanas'ev and Stesmans, 2000)."], "why_null": "On silicon, melts by this potential put the conduction edges of Al₂O₃, AlN and ZrO₂ 0.9 to 1.7 eV below those from internal photoemission, so such melts' barriers are left null where the cations are mostly Al or mostly Zr.", "against_photoemission": "This very pair wasn't compared. In the check's Al₂O₃ on Si, the insulator's conduction edge over the channel's valence edge is 1.37 eV below the median of 4 series of measurements (whose values span 0.6 eV), and the barrier for holes is 1.87 eV above the median of 6 series of measurements (whose values span 1.0 eV). Nitrogen moves the valence edge, and this design may miss by another amount.", "this_stack": {"electron_barrier_ev": null, "hole_barrier_ev": null, "r2scan_gap_at_one_k_point_ev": 1.214}, "mean_of_all_stacks": {"electron_barrier_ev": null, "hole_barrier_ev": null, "percent_with_a_gap": 100.0}, "partly_crystallised": false, "strongest_bragg_peak_of_the_cations": 0.233, "mean_atom_of_the_channel_faces": {"bonds_to_insulator_anions": 2.0, "bonds_to_insulator_cations": 0.125, "bonds_along_the_face": 0.0, "share_with_under_four_bonds": 0.0}, "largest_force_left_ev_angstrom": 0.091, "quench_ps": 13.8, "structure_from_learned_potential": {"lattice_angstrom": [[10.88, 0.0, 0.0], [0.0, 10.88, 0.0], [0.0, 0.0, 30.494]], "sites_fractional": [["Si", 0.9961, 0.984, 0.4407], ["Si", 0.2927, 0.2816, 0.4456], ["Si", 0.9771, 0.492, 0.4499], ["Si", 0.2625, 0.7969, 0.4456], ["Si", 0.4665, 0.0067, 0.4437], ["Si", 0.7802, 0.2711, 0.4508], ["Si", 0.4875, 0.4968, 0.4431], ["Si", 0.7766, 0.7926, 0.4469], ["Si", 0.1301, 0.3848, 0.4073], ["Si", 0.3766, 0.1405, 0.3945], ["Si", 0.126, 0.8771, 0.3943], ["Si", 0.3732, 0.6413, 0.4035], ["Si", 0.6309, 0.3761, 0.4043], ["Si", 0.8827, 0.1341, 0.4028], ["Si", 0.6189, 0.887, 0.4051], ["Si", 0.8719, 0.6327, 0.4044], ["Si", 0.0081, 0.2573, 0.3586], ["Si", 0.252, 0.0068, 0.3541], ["Si", 0.9984, 0.7468, 0.3558], ["Si", 0.2502, 0.5087, 0.3592], ["Si", 0.5112, 0.2581, 0.355], ["Si", 0.751, 0.0069, 0.359], ["Si", 0.5048, 0.7543, 0.3579], ["Si", 0.7509, 0.503, 0.3585], ["Si", 0.125, 0.125, 0.3122], ["Si", 0.375, 0.375, 0.3122], ["Si", 0.125, 0.625, 0.3122], ["Si", 0.375, 0.875, 0.3122], ["Si", 0.625, 0.125, 0.3122], ["Si", 0.875, 0.375, 0.3122], ["Si", 0.625, 0.625, 0.3122], ["Si", 0.875, 0.875, 0.3122], ["Si", 0.0, 0.0, 0.2676], ["Si", 0.25, 0.25, 0.2676], ["Si", 0.0, 0.5, 0.2676], ["Si", 0.25, 0.75, 0.2676], ["Si", 0.5, 0.0, 0.2676], ["Si", 0.75, 0.25, 0.2676], ["Si", 0.5, 0.5, 0.2676], ["Si", 0.75, 0.75, 0.2676], ["Si", 0.125, 0.375, 0.223], ["Si", 0.375, 0.125, 0.223], ["Si", 0.125, 0.875, 0.223], ["Si", 0.375, 0.625, 0.223], ["Si", 0.625, 0.375, 0.223], ["Si", 0.875, 0.125, 0.223], ["Si", 0.625, 0.875, 0.223], ["Si", 0.875, 0.625, 0.223], ["Si", 0.0, 0.25, 0.1784], ["Si", 0.25, 0.0, 0.1784], ["Si", 0.0, 0.75, 0.1784], ["Si", 0.25, 0.5, 0.1784], ["Si", 0.5, 0.25, 0.1784], ["Si", 0.75, 0.0, 0.1784], ["Si", 0.5, 0.75, 0.1784], ["Si", 0.75, 0.5, 0.1784], ["Si", 0.125, 0.125, 0.1338], ["Si", 0.375, 0.375, 0.1338], ["Si", 0.125, 0.625, 0.1338], ["Si", 0.375, 0.875, 0.1338], ["Si", 0.625, 0.125, 0.1338], ["Si", 0.875, 0.375, 0.1338], ["Si", 0.625, 0.625, 0.1338], ["Si", 0.875, 0.875, 0.1338], ["Si", 0.0014, 0.9981, 0.0878], ["Si", 0.2523, 0.251, 0.0867], ["Si", 0.0093, 0.4935, 0.0887], ["Si", 0.2478, 0.7504, 0.0888], ["Si", 0.4972, 0.003, 0.0882], ["Si", 0.7526, 0.2471, 0.0901], ["Si", 0.5, 0.4982, 0.0875], ["Si", 0.751, 0.749, 0.0894], ["Si", 0.1287, 0.3688, 0.0392], ["Si", 0.3819, 0.1352, 0.04], ["Si", 0.1231, 0.8725, 0.0412], ["Si", 0.3681, 0.6227, 0.0438], ["Si", 0.6281, 0.3678, 0.0452], ["Si", 0.8793, 0.1265, 0.0444], ["Si", 0.6231, 0.8724, 0.0458], ["Si", 0.8791, 0.62, 0.048], ["Si", 0.98, 0.2622, 0.9944], ["Si", 0.2693, 0.9878, 0.0009], ["Si", 0.0116, 0.7209, 0.9996], ["Si", 0.237, 0.5141, 0.9936], ["Si", 0.5347, 0.2359, 0.9918], ["Si", 0.732, 0.0176, 0.0049], ["Si", 0.4791, 0.7654, 0.0018], ["Si", 0.7752, 0.4763, 0.0054], ["Hf", 0.7101, 0.1916, 0.8216], ["O", 0.7918, 0.7546, 0.7876], ["O", 0.5615, 0.6655, 0.5688], ["Al", 0.04, 0.5287, 0.8479], ["Al", 0.5162, 0.9666, 0.8476], ["O", 0.3908, 0.3901, 0.4604], ["Al", 0.7128, 0.4713, 0.764], ["Al", 0.0825, 0.8093, 0.6926], ["N", 0.2123, 0.8087, 0.8012], ["Al", 0.6151, 0.9402, 0.5975], ["O", 0.5814, 0.468, 0.7303], ["Al", 0.5382, 0.2694, 0.5994], ["O", 0.5993, 0.3284, 0.8473], ["N", 0.6771, 0.5391, 0.6467], ["Al", 0.4501, 0.5811, 0.7396], ["Al", 0.6029, 0.1367, 0.5269], ["O", 0.8849, 0.8915, 0.4593], ["O", 0.004, 0.8664, 0.6436], ["Al", 0.7308, 0.7228, 0.6451], ["O", 0.9667, 0.7464, 0.9467], ["O", 0.4697, 0.1428, 0.5706], ["N", 0.4973, 0.7222, 0.9476], ["N", 0.3732, 0.4698, 0.6959], ["Al", 0.3991, 0.604, 0.9172], ["N", 0.8612, 0.0885, 0.7016], ["Al", 0.2771, 0.6007, 0.673], ["N", 0.1902, 0.1994, 0.7001], ["O", 0.2353, 0.0143, 0.949], ["Al", 0.3562, 0.0321, 0.5936], ["Al", 0.093, 0.656, 0.9201], ["Al", 0.6341, 0.6319, 0.9283], ["O", 0.3719, 0.4063, 0.8581], ["O", 0.8745, 0.3867, 0.4673], ["O", 0.6998, 0.5622, 0.9717], ["Al", 0.3638, 0.3441, 0.9155], ["Al", 0.0105, 0.0666, 0.8294], ["O", 0.9555, 0.9225, 0.8112], ["O", 0.9519, 0.344, 0.5617], ["Al", 0.7505, 0.0015, 0.7323], ["N", 0.9546, 0.1153, 0.6163], ["O", 0.9916, 0.5618, 0.5856], ["Hf", 0.9862, 0.2215, 0.6841], ["Al", 0.15, 0.2149, 0.7591], ["O", 0.6567, 0.0452, 0.6385], ["Al", 0.6321, 0.7104, 0.7973], ["Al", 0.4658, 0.7421, 0.608], ["O", 0.7616, 0.6569, 0.8918], ["Hf", 0.3638, 0.861, 0.918], ["O", 0.683, 0.2351, 0.5728], ["N", 0.0109, 0.7025, 0.8594], ["O", 0.7417, 0.7665, 0.5021], ["Hf", 0.0762, 0.9631, 0.5815], ["O", 0.5572, 0.7186, 0.745], ["O", 0.3519, 0.6403, 0.6227], ["Al", 0.2381, 0.9768, 0.8222], ["O", 0.1309, 0.6758, 0.6627], ["N", 0.3058, 0.4872, 0.9443], ["O", 0.3808, 0.884, 0.9881], ["O", 0.9039, 0.1878, 0.8299], ["Al", 0.5428, 0.4362, 0.6726], ["Al", 0.9372, 0.372, 0.9245], ["O", 0.5641, 0.7767, 0.6533], ["Al", 0.2881, 0.8411, 0.7484], ["Al", 0.6191, 0.5187, 0.5911], ["Al", 0.7734, 0.522, 0.8564], ["O", 0.0808, 0.0258, 0.4812], ["O", 0.7718, 0.3246, 0.7795], ["O", 0.5533, 0.9535, 0.9034], ["Al", 0.1513, 0.1322, 0.9168], ["O", 0.029, 0.5014, 0.906], ["Al", 0.0138, 0.6986, 0.6191], ["O", 0.0056, 0.2829, 0.7504], ["O", 0.3295, 0.7008, 0.7199], ["O", 0.7091, 0.1482, 0.8883], ["O", 0.5225, 0.0985, 0.4802], ["Hf", 0.8437, 0.9831, 0.6476], ["Al", 0.0444, 0.7863, 0.8065], ["Al", 0.7074, 0.9973, 0.9124], ["O", 0.1149, 0.613, 0.9818], ["N", 0.4804, 0.4246, 0.5932], ["N", 0.8789, 0.3811, 0.9812], ["N", 0.0212, 0.2241, 0.9413], ["O", 0.3849, 0.7081, 0.871], ["N", 0.6551, 0.5504, 0.8141], ["Al", 0.0415, 0.4201, 0.6115], ["O", 0.119, 0.0323, 0.87], ["Al", 0.5144, 0.4758, 0.8394], ["Al", 0.9389, 0.3307, 0.8011], ["O", 0.4481, 0.2006, 0.7262], ["Hf", 0.8593, 0.183, 0.563], ["Al", 0.8507, 0.7197, 0.7342], ["O", 0.7891, 0.3921, 0.8944], ["Al", 0.5939, 0.8359, 0.7065], ["O", 0.4153, 0.5772, 0.797], ["O", 0.2378, 0.0085, 0.5493], ["O", 0.2506, 0.5617, 0.5436], ["Al", 0.2507, 0.0562, 0.6772], ["Al", 0.6467, 0.6415, 0.52], ["Al", 0.2375, 0.041, 0.4931], ["O", 0.9003, 0.4873, 0.8213], ["O", 0.1984, 0.435, 0.6197], ["O", 0.6341, 0.1207, 0.9853], ["N", 0.758, 0.8365, 0.5994], ["O", 0.1912, 0.5535, 0.8267], ["O", 0.2604, 0.1984, 0.4873], ["O", 0.0747, 0.7744, 0.569], ["O", 0.8861, 0.659, 0.6546], ["O", 0.6103, 0.8518, 0.8238], ["O", 0.6663, 0.9948, 0.5445], ["Al", 0.1331, 0.6552, 0.5284], ["Al", 0.789, 0.8938, 0.8191], ["O", 0.2228, 0.7518, 0.9247], ["O", 0.0828, 0.3568, 0.8316], ["Al", 0.9024, 0.492, 0.5426], ["N", 0.3408, 0.9269, 0.4639], ["O", 0.2645, 0.2307, 0.9011], ["O", 0.8179, 0.5561, 0.7287], ["O", 0.0012, 0.5563, 0.5005], ["O", 0.757, 0.0288, 0.7889], ["O", 0.205, 0.0131, 0.6246], ["N", 0.9387, 0.3839, 0.6574], ["Al", 0.4784, 0.0751, 0.7612], ["N", 0.5142, 0.2941, 0.9407], ["O", 0.4558, 0.8962, 0.5895], ["O", 0.5662, 0.2744, 0.6573], ["O", 0.7425, 0.5278, 0.5471], ["O", 0.9126, 0.9982, 0.5445], ["Al", 0.8855, 0.765, 0.895], ["O", 0.1393, 0.0856, 0.7921], ["O", 0.0086, 0.7601, 0.7426], ["O", 0.7488, 0.1995, 0.4972], ["O", 0.2015, 0.9147, 0.7059], ["O", 0.7809, 0.9536, 0.9602], ["O", 0.5398, 0.0994, 0.8141], ["O", 0.5647, 0.5746, 0.4792], ["N", 0.5805, 0.0, 0.7218], ["O", 0.5407, 0.534, 0.8952], ["Al", 0.8341, 0.5082, 0.6711], ["Al", 0.2993, 0.6726, 0.824], ["Al", 0.6453, 0.2994, 0.9033], ["Al", 0.7905, 0.8883, 0.5426], ["Al", 0.2399, 0.3941, 0.8249], ["O", 0.2684, 0.3217, 0.7732], ["O", 0.4011, 0.069, 0.6529], ["O", 0.3583, 0.9581, 0.8597], ["O", 0.806, 0.9016, 0.8777], ["Al", 0.5408, 0.1196, 0.6779], ["N", 0.7669, 0.8367, 0.6999], ["Al", 0.3292, 0.3128, 0.7172], ["O", 0.1748, 0.742, 0.4833], ["O", 0.3558, 0.9762, 0.7718], ["Al", 0.3221, 0.4973, 0.5886]]}, "structure_after_r2scan": {"lattice_angstrom": [[10.88, 0.0, 0.0], [0.0, 10.88, 0.0], [0.0, 0.0, 30.494]], "sites_fractional": [["Si", 0.9931, 0.9789, 0.4429], ["Si", 0.2877, 0.2764, 0.4459], ["Si", 0.9746, 0.4885, 0.4497], ["Si", 0.2627, 0.7916, 0.446], ["Si", 0.4648, 0.0033, 0.4436], ["Si", 0.7792, 0.2679, 0.4521], ["Si", 0.4833, 0.4892, 0.443], ["Si", 0.7737, 0.7866, 0.4467], ["Si", 0.1279, 0.3817, 0.4075], ["Si", 0.3741, 0.1374, 0.3948], ["Si", 0.1241, 0.8742, 0.3958], ["Si", 0.3732, 0.6378, 0.4039], ["Si", 0.6292, 0.3714, 0.405], ["Si", 0.8834, 0.1321, 0.4043], ["Si", 0.6172, 0.8839, 0.4055], ["Si", 0.8701, 0.629, 0.4042], ["Si", 0.0065, 0.2553, 0.3586], ["Si", 0.2493, 0.0041, 0.3543], ["Si", 0.9975, 0.7461, 0.3558], ["Si", 0.2493, 0.507, 0.3592], ["Si", 0.5087, 0.2552, 0.3551], ["Si", 0.7506, 0.0052, 0.3594], ["Si", 0.5033, 0.7521, 0.3578], ["Si", 0.7488, 0.4993, 0.3584], ["Si", 0.125, 0.125, 0.3122], ["Si", 0.375, 0.375, 0.3122], ["Si", 0.125, 0.625, 0.3122], ["Si", 0.375, 0.875, 0.3122], ["Si", 0.625, 0.125, 0.3122], ["Si", 0.875, 0.375, 0.3122], ["Si", 0.625, 0.625, 0.3122], ["Si", 0.875, 0.875, 0.3122], ["Si", 0.0, 0.0, 0.2676], ["Si", 0.25, 0.25, 0.2676], ["Si", 0.0, 0.5, 0.2676], ["Si", 0.25, 0.75, 0.2676], ["Si", 0.5, 0.0, 0.2676], ["Si", 0.75, 0.25, 0.2676], ["Si", 0.5, 0.5, 0.2676], ["Si", 0.75, 0.75, 0.2676], ["Si", 0.125, 0.375, 0.223], ["Si", 0.375, 0.125, 0.223], ["Si", 0.125, 0.875, 0.223], ["Si", 0.375, 0.625, 0.223], ["Si", 0.625, 0.375, 0.223], ["Si", 0.875, 0.125, 0.223], ["Si", 0.625, 0.875, 0.223], ["Si", 0.875, 0.625, 0.223], ["Si", 0.0, 0.25, 0.1784], ["Si", 0.25, 0.0, 0.1784], ["Si", 0.0, 0.75, 0.1784], ["Si", 0.25, 0.5, 0.1784], ["Si", 0.5, 0.25, 0.1784], ["Si", 0.75, 0.0, 0.1784], ["Si", 0.5, 0.75, 0.1784], ["Si", 0.75, 0.5, 0.1784], ["Si", 0.125, 0.125, 0.1338], ["Si", 0.375, 0.375, 0.1338], ["Si", 0.125, 0.625, 0.1338], ["Si", 0.375, 0.875, 0.1338], ["Si", 0.625, 0.125, 0.1338], ["Si", 0.875, 0.375, 0.1338], ["Si", 0.625, 0.625, 0.1338], ["Si", 0.875, 0.875, 0.1338], ["Si", 0.0018, 0.9959, 0.0882], ["Si", 0.2526, 0.2491, 0.0872], ["Si", 0.0092, 0.4931, 0.0891], ["Si", 0.2475, 0.749, 0.0888], ["Si", 0.4977, 0.0004, 0.0883], ["Si", 0.7517, 0.2464, 0.0902], ["Si", 0.4999, 0.4968, 0.0879], ["Si", 0.7512, 0.7481, 0.0898], ["Si", 0.1263, 0.3644, 0.04], ["Si", 0.379, 0.1302, 0.0403], ["Si", 0.1193, 0.8675, 0.0408], ["Si", 0.3655, 0.6176, 0.0441], ["Si", 0.6243, 0.3648, 0.045], ["Si", 0.8767, 0.1213, 0.0452], ["Si", 0.6211, 0.8669, 0.0455], ["Si", 0.8758, 0.6164, 0.0484], ["Si", 0.9773, 0.2558, 0.9961], ["Si", 0.2675, 0.9804, 0.0014], ["Si", 0.009, 0.7127, 0.9997], ["Si", 0.2337, 0.5079, 0.9946], ["Si", 0.531, 0.229, 0.9929], ["Si", 0.73, 0.0127, 0.0054], ["Si", 0.476, 0.7585, 0.0022], ["Si", 0.7733, 0.4717, 0.0061], ["Hf", 0.703, 0.1751, 0.8214], ["O", 0.7854, 0.7378, 0.7876], ["O", 0.5578, 0.647, 0.5691], ["Al", 0.0341, 0.5105, 0.8484], ["Al", 0.5096, 0.95, 0.8475], ["O", 0.3863, 0.3839, 0.4612], ["Al", 0.7053, 0.4541, 0.7633], ["Al", 0.0751, 0.79, 0.6917], ["N", 0.2055, 0.7909, 0.8018], ["Al", 0.6086, 0.9259, 0.5963], ["O", 0.574, 0.4504, 0.7296], ["Al", 0.5332, 0.2513, 0.6003], ["O", 0.5935, 0.313, 0.8476], ["N", 0.671, 0.5213, 0.6464], ["Al", 0.4438, 0.5629, 0.7398], ["Al", 0.6009, 0.124, 0.5272], ["O", 0.8808, 0.8858, 0.4608], ["O", 0.9972, 0.8471, 0.6427], ["Al", 0.7238, 0.7054, 0.6444], ["O", 0.9605, 0.7339, 0.9468], ["O", 0.4678, 0.1234, 0.572], ["N", 0.4923, 0.7108, 0.9481], ["N", 0.3653, 0.4523, 0.6961], ["Al", 0.3957, 0.5913, 0.9177], ["N", 0.8559, 0.0704, 0.7011], ["Al", 0.2718, 0.5846, 0.6734], ["N", 0.1841, 0.1808, 0.7003], ["O", 0.2329, 0.006, 0.9493], ["Al", 0.3514, 0.0137, 0.5943], ["Al", 0.0871, 0.6428, 0.9198], ["Al", 0.6293, 0.6204, 0.9283], ["O", 0.3665, 0.3935, 0.8589], ["O", 0.8708, 0.3865, 0.4716], ["O", 0.698, 0.5573, 0.9723], ["Al", 0.3565, 0.3318, 0.9162], ["Al", 0.0043, 0.05, 0.83], ["O", 0.9503, 0.9054, 0.8114], ["O", 0.9499, 0.3258, 0.5605], ["Al", 0.745, 0.9824, 0.7318], ["N", 0.9521, 0.1, 0.6169], ["O", 0.9841, 0.5422, 0.585], ["Hf", 0.9808, 0.2039, 0.6835], ["Al", 0.1423, 0.1972, 0.7593], ["O", 0.6506, 0.0269, 0.6385], ["Al", 0.6257, 0.6934, 0.7975], ["Al", 0.4608, 0.7224, 0.6078], ["O", 0.7567, 0.6411, 0.8912], ["Hf", 0.356, 0.8494, 0.9184], ["O", 0.6791, 0.2206, 0.5737], ["N", 0.0056, 0.6854, 0.8598], ["O", 0.7381, 0.7533, 0.5018], ["Hf", 0.0743, 0.9463, 0.5796], ["O", 0.5511, 0.7009, 0.7453], ["O", 0.347, 0.6205, 0.6232], ["Al", 0.2317, 0.9587, 0.8221], ["O", 0.1247, 0.6557, 0.6624], ["N", 0.3008, 0.4765, 0.9452], ["O", 0.3783, 0.8764, 0.9885], ["O", 0.8965, 0.1701, 0.8299], ["Al", 0.5346, 0.4196, 0.6713], ["Al", 0.9313, 0.3594, 0.9257], ["O", 0.5567, 0.755, 0.654], ["Al", 0.2797, 0.8226, 0.7483], ["Al", 0.616, 0.4998, 0.5902], ["Al", 0.7661, 0.5045, 0.8568], ["O", 0.0764, 0.013, 0.4853], ["O", 0.7642, 0.3077, 0.7792], ["O", 0.5487, 0.9393, 0.9032], ["Al", 0.1435, 0.1215, 0.9171], ["O", 0.0245, 0.4868, 0.9067], ["Al", 0.0082, 0.679, 0.6181], ["O", 0.9978, 0.2647, 0.7504], ["O", 0.3228, 0.6831, 0.7203], ["O", 0.7032, 0.1325, 0.8878], ["O", 0.5202, 0.0953, 0.4804], ["Hf", 0.8389, 0.9662, 0.6466], ["Al", 0.0377, 0.7681, 0.8066], ["Al", 0.7029, 0.9822, 0.9122], ["O", 0.1107, 0.6038, 0.9823], ["N", 0.4761, 0.407, 0.5953], ["N", 0.8763, 0.3741, 0.9827], ["N", 0.016, 0.2136, 0.9431], ["O", 0.3764, 0.6935, 0.8715], ["N", 0.6493, 0.5333, 0.8137], ["Al", 0.0353, 0.4002, 0.6097], ["O", 0.1112, 0.0184, 0.8711], ["Al", 0.5085, 0.4608, 0.8397], ["Al", 0.9322, 0.3131, 0.8012], ["O", 0.4414, 0.1828, 0.7267], ["Hf", 0.8545, 0.1678, 0.5628], ["Al", 0.8441, 0.7017, 0.7341], ["O", 0.782, 0.377, 0.8959], ["Al", 0.5878, 0.8172, 0.7064], ["O", 0.4094, 0.5608, 0.7973], ["O", 0.2367, 0.9991, 0.5499], ["O", 0.2488, 0.5478, 0.544], ["Al", 0.2437, 0.0365, 0.6773], ["Al", 0.6446, 0.6272, 0.5202], ["Al", 0.2354, 0.0343, 0.4934], ["O", 0.8938, 0.4686, 0.8222], ["O", 0.1927, 0.4081, 0.6172], ["O", 0.6334, 0.1173, 0.9864], ["N", 0.7491, 0.8206, 0.5991], ["O", 0.1846, 0.5344, 0.8269], ["O", 0.2542, 0.1924, 0.4876], ["O", 0.0713, 0.7571, 0.5687], ["O", 0.8794, 0.6417, 0.6537], ["O", 0.6039, 0.835, 0.8239], ["O", 0.6622, 0.9809, 0.5439], ["Al", 0.1342, 0.6428, 0.5274], ["Al", 0.7833, 0.877, 0.8189], ["O", 0.215, 0.7416, 0.9253], ["O", 0.0758, 0.3383, 0.832], ["Al", 0.8998, 0.4729, 0.5393], ["N", 0.3404, 0.9221, 0.4643], ["O", 0.2542, 0.2223, 0.9001], ["O", 0.8115, 0.5387, 0.7285], ["O", 0.003, 0.55, 0.5003], ["O", 0.7502, 0.0111, 0.7885], ["O", 0.2, 0.9874, 0.6251], ["N", 0.9339, 0.3664, 0.657], ["Al", 0.4713, 0.0561, 0.761], ["N", 0.5074, 0.2817, 0.941], ["O", 0.4506, 0.8773, 0.5902], ["O", 0.5615, 0.2557, 0.6581], ["O", 0.7402, 0.5126, 0.5468], ["O", 0.9057, 0.9818, 0.5464], ["Al", 0.8799, 0.7489, 0.8949], ["O", 0.1338, 0.0684, 0.7928], ["O", 0.0023, 0.7416, 0.7421], ["O", 0.7496, 0.1911, 0.4981], ["O", 0.1932, 0.8953, 0.706], ["O", 0.7774, 0.9481, 0.9605], ["O", 0.5332, 0.0823, 0.8138], ["O", 0.558, 0.5618, 0.481], ["N", 0.5745, 0.9821, 0.7216], ["O", 0.5367, 0.5222, 0.8952], ["Al", 0.8281, 0.491, 0.6704], ["Al", 0.2924, 0.6542, 0.8247], ["Al", 0.639, 0.2831, 0.9036], ["Al", 0.7852, 0.8729, 0.5424], ["Al", 0.2335, 0.3742, 0.8262], ["O", 0.2607, 0.3038, 0.7737], ["O", 0.3941, 0.0522, 0.6531], ["O", 0.3516, 0.9448, 0.8598], ["O", 0.8002, 0.8854, 0.8775], ["Al", 0.5349, 0.1011, 0.6781], ["N", 0.7605, 0.8188, 0.6999], ["Al", 0.3226, 0.2951, 0.7176], ["O", 0.1795, 0.7357, 0.485], ["O", 0.3496, 0.9563, 0.7716], ["Al", 0.317, 0.4775, 0.5883]]}, "definitions": "The barrier for holes is the channel's valence edge less the insulator's, and that for electrons is the insulator's conduction edge less the channel's. By our own rule, the glass's valence edge passes over one filled level for every 20 anions, which in oxides usually puts it 0.2 to 0.7 eV under the highest, and with nitrogen can put it further. Its conduction edge passes over up to as many empty levels that are spread over fewer than ten atoms.", "run_times": ["r²SCAN and HSE06 on the channel's crystal in our DFT code (8 atoms): 26 s on 16 vCPUs (Intel Xeon).", "melt, quench and vibrations of the glass with PET-MAD, 6 runs (123 atoms): 1,410 to 1,506 s each on 4 vCPUs (Intel Xeon).", "r²SCAN relaxation of the glass in our DFT code, 6 runs (123 atoms): 145 to 904 s each on 16 vCPUs (AMD EPYC, Intel Xeon).", "levels of the glass in our DFT code, once with HSE06 and twice with dielectric-dependent PBE0, 6 runs (123 atoms): 229 to 490 s each on 16 vCPUs (AMD EPYC, Intel Xeon).", "melt and quench of the insulator on the channel with PET-MAD, 10 runs (240 atoms): 1,121 to 1,527 s each on 16 vCPUs (AMD EPYC).", "r²SCAN relaxation of the stack in our DFT code, 10 runs (240 atoms): 83 to 247 s each on 16 vCPUs (AMD EPYC, Intel Xeon)."]}